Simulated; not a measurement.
{"formula": "Zr5ZnSb3", "space_group": "P6_3/mcm", "property": "surface energy and work function", "of": {"face": "(1 0 -1 0)", "termination": "Sb, with Zr at 0.39 Å beneath it as cut"}, "method": {"name": "r²SCAN on a slab", "program": "dft", "known_error": "In our r²SCAN tests, work functions were 0.2 eV too low on average and up to 0.7 (37 faces of 16 crystals), and five elements' mean surface energies within 21% of measurement; compounds' are untested."}, "notes": ["The surface stress is rough: in our test on one face of a metal, it went from 0.8 to 1.9 N/m with the mesh and the thickness.", "The cut breaks 23.8 Zr–Sb (3.00 to 3.06 Å) and 15.8 Zr–Zr (3.52 Å) bonds per nm², for the two new faces together.", "The slab is bare and stoichiometric. A learned potential (PET-OMat) chose its cut and starting positions, from which r²SCAN relaxed it. A reconstruction may have been missed, and no other thickness was tried.", "The values leave out spin–orbit coupling."], "structure": {"cell": {"a": 8.635, "c": 5.847}, "sites": [["Zr", "4d", "1/3", "2/3", 0], ["Zr", "6g", 0.2677, 0, 0.25], ["Zn", "2b", 0, 0, 0], ["Sb", "6g", 0.6148, 0, 0.25]], "relaxed_in": "r²SCAN", "starting_structure": "a calculated one from the Materials Project", "slab": {"atoms": 36, "thickness_A": 15.0, "surface_cell": {"a": 5.85, "b": 8.64, "gamma": 90.0}}}, "values": {"surface_energy_J_per_m2": 1.24, "work_function_eV": 4.12, "tensile_surface_stress_averaged_over_directions_N_per_m": 2.5, "outer_atoms_move_out_from_slab_middle_A": {"Sb": 0.1}}, "ground_state": {"method": "r²SCAN", "program": "dft", "energy_above_hull_meV_per_atom": 0, "magnetic_order": "none"}, "run_times": {"this_property": ["The learned potential PET-OMat, first guess at the structure, which DFT may not use (18 atoms): 15 s on 4 vCPUs (AMD EPYC).", "The learned potential PET-OMat, screening and relaxations of candidate slabs, 3 runs (at most 112 atoms): from 46 s (1 face) to 2.3 min (11 faces) on 16 vCPUs, summing to 4.1 min.", "r²SCAN relaxation in a fixed cell (36 atoms, 35 k-points, cell with vacuum, 4 steps): 54 s on 4 vCPUs (AMD EPYC).", "r²SCAN relaxation in a fixed cell, 5 runs (cell with vacuum): from 61 s (36 atoms, 25 k-points, 5 steps) to 11 min (108 atoms, 12 k-points, 7 steps) on 16 vCPUs (Intel Xeon), summing to 21 min.", "r²SCAN single point, 9 runs: from 19 s (18 atoms, 588 k-points) to 5.0 min (54 atoms, 42 k-points, cell with vacuum) on 16 vCPUs, summing to 19 min.", "r²SCAN single point, 2 runs: 1.9 min (18 atoms, 630 k-points) and 5.5 min (36 atoms, 336 k-points) on 4 vCPUs.", "Together these used 12 vCPU-hours.", "These runs were for 6 cuts of its faces together."]}}